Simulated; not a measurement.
{"formula": "Sr2NiPt", "space_group": "Amm2", "property": "orbital make-up of the electronic states", "method": {"name": "r²SCAN, with Löwdin's projections of the states", "program": "our DFT code", "known_error": "In our tests on 61 crystals, our DFT code and VASP agreed within 0.05 eV on a centre and 1 point on a share nine times in ten, but another choice of orbitals often changes a share by 10 to 60% of itself, and typically moves a centre by 0.1 eV, or by 0.3 for an early metal's d and 0.7 for a metal's p."}, "notes": ["Our DFT code projects the states on free atoms' orbitals, made orthogonal by Löwdin's method, and our own script averages over energy, so counts and shares are approximate.", "A shell's centre is the mean energy of the middle 80% of its filled states, over all its element's atoms, and its marks are the means around their 10% and 90% points. Its count includes its share of the bonds, so a formally empty shell has one too.", "Energies are from the Fermi level, and states are counted down to −12 eV. A shell may have gaps between its marks, so its centre is a mean and needn't be a level. Weight in a distant band can pull a mark far out, and the centre too.", "Densities of states are of both spins, and are converged to about 5%, except beside narrow peaks and in dips. Those at the Fermi level are averaged over about 0.1 eV, so beside a steep edge they take in its tail.", "The rest of the states lies in shells that aren't named, such as most elements' outer s, or in no orbital, as between the atoms. Most metals' empty p shells aren't projected on, so their neighbours' counts and shares take in part of that weight.", "The empty d shell of Sr is projected on for the shares, and not for the counts.", "The d shell of Sr is wide enough to take in part of the neighbours' states, so its weight at the Fermi level can be too high.", "These states are calculated without spin–orbit coupling, which would split Pt 5d."], "values": {"filled_shells": {"Ni 3d": {"electrons_per_atom": 9.1, "centre_eV": -1.26, "lower_mark_eV": -2.9, "upper_mark_eV": -0.6}, "Pt 5d": {"electrons_per_atom": 9.4, "centre_eV": -3.17, "lower_mark_eV": -3.8, "upper_mark_eV": -1.8}}, "states_at_the_fermi_level_per_eV_per_atom": 0.52, "mean_states_per_eV_per_atom_in_ranges_from_the_fermi_level": {"−1.5 to 0 eV": 1.65, "−0.3 to 0 eV": 0.6, "0 to 0.3 eV": 0.37, "0 to 1.5 eV": 0.6}, "shares_at_the_fermi_level_percent": {"Ni 3d": 36, "Sr 4d": 27, "Pt 5d": 15, "the rest": 22}, "states_at_the_fermi_level_per_eV_per_atom_of_its_element": {"Sr 4d": 0.29, "Ni 3d": 0.76, "Pt 5d": 0.31}}, "structure": {"cell": {"a": 4.393, "b": 4.511, "c": 10.768}, "sites": [["Sr", "2a", 0, 0, 0], ["Sr", "2b", 0.5, 0, 0.2863], ["Ni", "2a", 0, 0, 0.6848], ["Pt", "2b", 0.5, 0, 0.5923]], "relaxed_in": "r²SCAN", "starting_structure": "a calculated one from the Alexandria database"}, "ground_state": {"method": "r²SCAN", "program": "our DFT code", "energy_above_hull_meV_per_atom": 80, "magnetic_order": "none"}, "notes_on_the_results": {"notes": ["Within 1.5 eV of the Fermi level the density of states, per eV and atom and averaged over about 0.1 eV, is highest (3.77) at −1.30 eV. It stays above half of that from −1.48 to −0.93 eV. Within 1.5 eV of the Fermi level it is lowest (0.33) at +0.15 eV."]}, "run_times": {"this_property": ["Our DFT code, r²SCAN single point with density of states, 2 runs (4 atoms, 648 k-points, 3,840-point k-mesh for the density of states): 18 to 22 s each on 16 vCPUs (AMD EPYC).", "Of these, the runs added for the analysis of the shells (methods run: r²SCAN) used 4.8 vCPU-minutes.", "Of these, the runs added for the analysis of the Fermi level (methods run: r²SCAN) used 5.9 vCPU-minutes.", "A calculation may also rest on runs that weren't added for it."]}}